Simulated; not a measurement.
{"formula": "CsZnCrCl6", "space_group": "P312", "property": "Bader charges", "method": {"name": "r²SCAN+U+rVV10 (U = 1 eV on Cr), with Bader's analysis of the density", "program": "our DFT code", "known_error": "In our tests on over 100 crystals, our DFT code's and VASP's mean charges of an element differed by 0.01 e in the median, and by about 0.3 e at most, in perchlorates, where our DFT code's match a calculation with all the electrons."}, "notes": ["A Bader charge is not an oxidation state: in a salt it's usually smaller, and in an alloy it also counts how the atoms share the space.", "Our own script averages the atoms' charges, and gives any maximum of the density on a bond between two like atoms of a non-metal or metalloid to those atoms.", "The remaining notes are on the crystal's structure and ground state.", "In our tests on five chlorides and bromides, the gap in r²SCAN with a U was up to 1.5 eV too narrow.", "r²SCAN+U+rVV10 can choose the wrong magnetic order, or give one to a crystal that really has none."], "caution": "The crystal's structure or ground state is in some doubt; see the notes after the results.", "structure": {"cell": {"a": 6.21, "c": 7.82}, "sites": [["Cs", "1a", 0, 0, 0], ["Zn", "1d", "1/3", "2/3", 0.5], ["Cr", "1f", "2/3", "1/3", 0.5], ["Cl", "6l", 0.3701, 0.0112, 0.326]], "relaxed_in": "r²SCAN+U+rVV10 (U = 1 eV on Cr)", "starting_structure": "a calculated one from the Alexandria database"}, "values": {"mean_charges_e": {"Cs": 0.9, "Zn": 1.23, "Cr": 1.67, "Cl": -0.63}, "mean_basin_volumes_Å3": {"Cs": 38.4, "Zn": 10.2, "Cr": 9.1, "Cl": 29.4}}, "ground_state": {"method": "r²SCAN+U+rVV10", "program": "our DFT code", "energy_above_hull_meV_per_atom": 46, "magnetic_order": "antiferromagnetic", "kind_of_order_is_decided_in_this_method": false}, "notes_on_the_results": {"notes": ["The basins leave out 10% of the cell, where the density is under 0.001 electrons per bohr³.", "The remaining notes are on the crystal's structure and ground state.", "The magnetic order is undecided, since the lowest states are too close to rank with confidence.", "The gap depends on the order: in r²SCAN+U+rVV10 and on the same k-points, another state, with a net moment of 3.0 μB per formula unit, has a gap that is 0.07 eV narrower."]}, "run_times": {"this_property": ["Our DFT code, r²SCAN+U+rVV10 single point with Bader charges (18 atoms, 96 k-points, spin-polarised): 2.4 min on 16 vCPUs (Intel Xeon)."]}}